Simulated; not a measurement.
{"formula": "YRu4Sn6", "space_group": "I-42m", "property": "surface energy and work function", "of": {"face": "(1 0 1)", "terminations": ["half a plane of Sn, with YSn at 0.67 Å beneath it as cut", "half a plane of Sn, with Ru at 0.73 Å beneath it as cut"]}, "method": {"name": "r²SCAN on a slab", "program": "dft", "known_error": "In our r²SCAN tests, work functions were 0.2 eV too low on average and up to 0.7 (37 faces of 16 crystals), and five elements' mean surface energies within 21% of measurement; compounds' are untested."}, "notes": ["The surface stress is rough: in our test on one face of a metal, it went from 0.8 to 1.9 N/m with the mesh and the thickness.", "The cut leaves half of one plane on each side, and a face that ends in a whole plane can have very different values.", "The cut breaks 12.2 Ru–Sn (2.58 to 2.78 Å), 9.7 Y–Sn (3.34 to 3.75 Å), 4.9 Sn–Sn (3.24 Å) and 4.9 Y–Ru (3.25 Å) bonds per nm², for the two new faces together.", "The slab's two sides differ, so its energy and stress are their means, and any pair of numbers is in the order of the terminations.", "The slab is bare and stoichiometric. A learned potential (PET-OMat) chose its cut and starting positions, from which r²SCAN relaxed it, with its middle held. A reconstruction may have been missed, and no other thickness was tried.", "The values leave out spin–orbit coupling."], "structure": {"cell": {"a": 6.865, "c": 9.802}, "sites": [["Y", "2a", 0, 0, 0], ["Ru", "8i", 0.1743, 0.1743, 0.4227], ["Sn", "4c", 0, 0.5, 0], ["Sn", "8i", 0.1743, 0.1743, 0.7063]], "relaxed_in": "r²SCAN", "starting_structure": "a calculated one from the Materials Project", "slab": {"atoms": 44, "thickness_A": 11.2, "surface_cell": {"a": 6.9, "b": 11.91, "gamma": 90.3}}}, "values": {"mean_surface_energy_J_per_m2": 1.53, "work_function_eV": [3.92, 4.38], "mean_tensile_surface_stress_averaged_over_directions_N_per_m": 0.5, "outer_atoms_move_out_from_slab_middle_A": [{"Sn": -0.23}, {"Sn": 0.05}]}, "ground_state": {"method": "r²SCAN", "program": "dft", "energy_above_hull_meV_per_atom": 0, "magnetic_order": "none"}, "notes_on_the_results": {"notes": ["Another cut of this face gives 1.53 J/m², as the mean of its two sides.", "Another cut of this face gives 1.54 J/m²."]}, "run_times": {"this_property": ["The learned potential PET-OMat, first guess at the structure, which DFT may not use (11 atoms): 11 s on 4 vCPUs (Intel Xeon).", "The learned potential PET-OMat, screening and relaxations of candidate slabs, 3 runs (at most 112 atoms): from 55 s (1 face) to 6.8 min (12 faces) on 16 vCPUs (AMD EPYC), summing to 8.7 min.", "r²SCAN relaxation in a fixed cell, 5 runs (cell with vacuum): from 83 s (33 atoms, 36 k-points, 8 steps) to 5.0 min (44 atoms, 24 k-points, 7 steps) on 16 vCPUs (AMD EPYC), summing to 14 min.", "r²SCAN single point, 10 runs: from 42 s (33 atoms, 64 k-points, cell with vacuum) to 3.3 min (22 atoms, 480 k-points) on 16 vCPUs (AMD EPYC), summing to 18 min.", "Together these used 11 vCPU-hours.", "These runs were for 5 cuts of its faces together."]}}